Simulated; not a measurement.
{"formula": "C8H16Br2CuN8O2", "space_group": "P2_1/c", "property": "band gap", "method": {"name": "HSE06, without phonons or spin–orbit coupling", "program": "dft", "known_error": "In our tests on nine magnetic oxides of copper, HSE06's gap was always wider than the measured one, by 1.4 eV on average."}, "notes": ["The least direct gap is taken within one spin.", "Excitations within a partly filled d shell can absorb light far below this gap.", "Coordinates of k are in the reciprocal axes of the conventional cell.", "The remaining notes are on the crystal's structure and ground state.", "r²SCAN+rVV10 can choose the wrong magnetic order, or give one to a crystal that really has none."], "caution": "The crystal's structure or ground state is in some doubt; see the notes after the results.", "values": {"band_gap_eV": 2.99, "gap_type": "between opposite spins", "valence_top_at": "Γ", "conduction_bottom_at": "zone-boundary point k = (0.5, 0, 0)", "least_direct_gap_eV": 3.16, "least_direct_gap_at": "zone-boundary point k = (0.5, 0, 0)", "sizes_of_the_largest_moments_within_atomic_spheres_μB": {"Cu": 0.65}}, "structure": {"cell": {"a": 10.743, "b": 8.287, "c": 8.877, "beta": 105.77}, "sites": [["Cu", "2a", 0, 0, 0], ["C", "4e", 0.1375, 0.0128, 0.3431], ["C", "4e", 0.2135, 0.5435, 0.1323], ["C", "4e", 0.3321, 0.6503, 0.1747], ["C", "4e", 0.4872, 0.2194, 0.4118], ["O", "4e", 0.4022, 0.6192, 0.0648], ["N", "4e", 0.0142, 0.6945, 0.7794], ["N", "4e", 0.0587, 0.5621, 0.7227], ["N", "4e", 0.0622, 0.702, 0.9284], ["N", "4e", 0.139, 0.5717, 0.9708], ["H", "4e", 0.1514, 0.5677, 0.2083], ["H", "4e", 0.1887, 0.1243, 0.3417], ["H", "4e", 0.2392, 0.0842, 0.6403], ["H", "4e", 0.3044, 0.7217, 0.6716], ["H", "4e", 0.3883, 0.6201, 0.2944], ["H", "4e", 0.4183, 0.1955, 0.2977], ["H", "4e", 0.442, 0.1907, 0.5043], ["H", "4e", 0.4852, 0.6526, 0.5816], ["Br", "4e", 0.2226, 0.0857, 0.0165]], "relaxed_in": "r²SCAN+rVV10", "starting_structure": "a measured one from the Crystallography Open Database"}, "ground_state": {"method": "r²SCAN+rVV10", "program": "dft", "energy_above_hull_meV_per_atom": 323, "band_gap_eV": 1.33, "magnetic_order": "ferromagnetic", "kind_of_order_is_decided_in_this_method": false}, "notes_on_the_results": {"notes": ["The valence top is in the majority spin, and the conduction bottom in the other.", "The remaining notes are on the crystal's structure and ground state.", "The magnetic order is undecided, since the lowest states are too close to rank with confidence."]}, "run_times": {"this_property": ["HSE06 single point with band energies (74 atoms, 12 k-points, bands at 8 k-points, spin-polarised): 2.1 min on 32 vCPUs (Intel Xeon)."]}}